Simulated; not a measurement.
{"formula": "KAg5F8", "space_group": "P1", "property": "refractive index and optical absorption", "method": {"name": "r²SCAN by independent particles, moved to HSE06's gap, without excitons, local fields, phonons or spin–orbit coupling", "program": "dft", "known_error": "We have no test on magnets, and in our tests on 54 other crystals with direct gaps over 1.2 eV, it missed the refractive index measured below the gap by 3% on average."}, "notes": ["The onsets share the error of HSE06's gap. We have no test on such magnets, and in our tests on 44 magnetic insulators of 3d metals HSE06 missed the measured gap by 0.7 eV on average.", "The remaining notes are on the crystal's structure and ground state.", "r²SCAN can choose the wrong magnetic order, or give one to a crystal that really has none."], "caution": "Some of these results are doubtful; see the notes after them.", "structure": {"cell": {"a": 3.425, "b": 6.801, "c": 9.498, "alpha": 78, "beta": 79.03, "gamma": 86.04}, "sites": [["K", "1a", 0, 0, 0], ["Ag", "1a", 0.1117, 0.3543, 0.6743], ["Ag", "1a", 0.1083, 0.829, 0.6307], ["Ag", "1a", 0.4828, 0.5, 1.002], ["Ag", "1a", 0.72, 0.1847, 0.3735], ["Ag", "1a", 0.7791, 0.6716, 0.3315], ["F", "1a", 0.1353, 0.6945, 0.8659], ["F", "1a", 0.1614, 0.9478, 0.3637], ["F", "1a", 0.262, 0.4073, 0.3938], ["F", "1a", 0.4606, 0.7278, 0.1281], ["F", "1a", 0.5276, 0.2755, 0.8711], ["F", "1a", 0.6394, 0.6008, 0.5891], ["F", "1a", 0.6273, 0.0941, 0.6073], ["F", "1a", 0.8236, 0.2961, 0.1426]], "relaxed_in": "r²SCAN", "starting_structure": "a calculated one from the Alexandria database"}, "values": {"refractive_index_at_long_wavelengths": 2.37, "electronic_permittivity": 5.81, "refractive_index_at_589_nm": 1.58, "refractive_index_at_589_nm_by_polarisation": {"at 52° from a": 1.56, "at 43° from c": 1.58, "at 33° from b": 1.77}, "birefringence_at_long_wavelengths": 1.098, "birefringence_at_589_nm": 0.21, "abbe_number": null, "onset_of_direct_absorption_at_1_per_μm_eV": 1.17, "onset_above_band_gap_eV": 0.06, "onset_of_direct_absorption_at_10_per_μm_eV": 1.33, "direct_absorption_at_589_nm_per_μm": 30, "efficiency_of_an_ideal_solar_cell_0.5_μm_thick_by_direct_absorption_percent": 31.1}, "ground_state": {"method": "r²SCAN", "program": "dft", "energy_above_hull_meV_per_atom": 28, "magnetic_order": "antiferromagnetic"}, "notes_on_the_results": {"notes": ["Every transition is moved up by 0.90 eV, which makes the least direct gap 1.17 eV, as in HSE06. The band gap in HSE06 is 1.11 eV, and without phonons nothing is absorbed between the two.", "The transition across r²SCAN's least direct gap is weak: its Kane energy 2|p|²/m is 0.02 eV, as a mean over polarisations. No transition at that point up to 3.0 eV higher has a mean Kane energy of 1 eV.", "The polarisations' onsets lie close together: their spread, from where one reaches 1 per μm to where all do, is 0.04 eV.", "Up to 8 eV, the mean ε₂, smoothed by 0.1 eV, has peaks of 9.0 at 1.7 eV, 0.53 at 3.8 eV and 1.6 at 4.8 eV.", "Light of 589 nm lies above the direct gap, so the index there is the real part of a complex one, which we haven't tested and which can change fast with the wavelength. The mean index doesn't rise from 656 nm to 486, where it is 1.88 and 1.27, so it has no Abbe number.", "The mean indices, the absorption, its onsets and the efficiency are from n and k averaged over the three principal polarisations, whose permittivities are the eigenvalues of the complex tensor. The electronic permittivity is the mean of those eigenvalues in the static limit, and so needn't be the mean index squared. At 589 nm the three polarisations have indices of 1.27, 1.60 and 1.87, and coefficients 4πk/λ of 29, 5.3 and 57 per μm. The principal polarisations aren't all linear here, so their indices differ from those of linear ones, which give the birefringence. Where the polarisations differ much, a real film or powder can be far from their mean, depending on its grains' size and orientation. Strong transitions at lower photon energies push at least one polarisation's ε₁ near or below zero there. Local fields and those transitions' lifetimes would move and weaken that resonance, so the values at this wavelength are only rough.", "Sunlight (AM1.5G) offers 44.0 mA/cm² above the band gap of 1.11 eV, of which a film 500 nm thick on a mirror, with no reflection at its front, absorbs 41.4 by direct transitions. With only the radiative loss of a perfect absorber with that gap, a film's efficiency would be 31.1%. That is as uncertain as the absorption near the edge.", "The shift exceeds the gap that it corrects, so the strength of the absorption near the edge is uncertain. Where that absorption is strong, the index is uncertain too, even at long wavelengths. In a magnet one shift for all transitions is crude, and those within an ion's own shell, which colour many such crystals, are missing.", "The remaining notes are on the crystal's structure and ground state.", "The crystal's relaxation moved far from the starting structure.", "Without a U, the gap in r²SCAN of a compound with moments on an open d shell can be several times too narrow."]}, "run_times": {"this_property": ["HSE06 single point with band energies (28 atoms, 18 k-points, bands at 8 k-points, spin-polarised): 2.3 min on 16 vCPUs (Intel Xeon).", "r²SCAN single point with independent-particle optics (28 atoms, 245 k-points, 249 bands, k·p interpolation between the k-points, spin-polarised): 9.3 min on 16 vCPUs (Intel Xeon).", "r²SCAN single point with independent-particle optics (28 atoms, 245 k-points, 1 k-point for the optics, 33 empty bands, spin-polarised): 3.7 min on 16 vCPUs (AMD EPYC).", "Together these used 4.1 vCPU-hours."]}}